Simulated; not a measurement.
{"formula": "Si2CN4", "space_group": "Aea2", "property": "a dopant's or impurity's charge states, levels and formation energy", "of": {"defect": "Sn on C's site"}, "series": ["Guests on C's site in Si2CN4 (Aea2)", "Sn on C's site in different crystals"], "results": {"r²SCAN": {"method": {"name": "r²SCAN supercell at one k-point, searched from several starting structures in PBEsol, corrected for its size, and set against HSE06's band edges, with the energies of the states that are stable or nearly so from a larger supercell of 168 atoms", "program": "VASP 6.6.1 for the supercells and the alignment of the band edges, and our DFT code for the host's permittivities, gap in HSE06 and competing phases, with our own scripts for the search, the relaxations and the size correction", "known_error": "As it's run here, against 16 measured levels of s and p elements on a site (12 in Si or Ge), this method was 0.09 eV off on average, or 7% of the gap (34% at worst), where guessing mid-gap is 31% off. That passed our mark. It gave no value for 2 more. The tests of the method as it's run here weren't blind: the calculation, and our rules for which values count, were refined after results on those cases had been seen, though nothing was fitted to them. Localised holes have come out as much as 0.8 eV too deep, which for Zn in Ga₂O₃ was 108% of the measured depth. Formation energies were checked only for 8 interstitial 3d metals in Si, and were 0.43 eV (16%) from measured ones on average, and mostly too low.", "formation_energies": "They are VASP's, all shifted by under 0.01 eV, which is our DFT code's difference from it on single points at a charge of −1, each with its own elements. That is because VASP's PAW files here are lighter."}, "values": {"host_band_gap_in_HSE06_eV": 5.77, "stable_charges": [2, 1, 0, -1, -2], "further_charges_may_be_stable": true, "transition_levels": [{"charges": "+2/+1", "above_valence_band_eV": null, "below_conduction_band_eV": null}, {"charges": "+1/0", "rests_on": "the carrier's orbital in the distorted cell without it, which avoids self-interaction", "above_valence_band_eV": 0.91, "below_conduction_band_eV": 4.87, "kind": "hole localised at the defect"}, {"charges": "0/-1", "above_valence_band_eV": 2.77, "below_conduction_band_eV": 3.01}, {"charges": "-1/-2", "above_valence_band_eV": 3.52, "below_conduction_band_eV": 2.25}], "formation_energy_with_fermi_level_at_valence_band_top_eV": {"+3": 3.18, "+2": 2.9, "+1": 3.4, "0": 4.31, "-1": 7.08, "-2": 10.6}, "formation_energy_with_fermi_level_in_mid_gap_eV": 4.19, "growth_for_these_energies": {"chemical_potentials_from_elements_at_0_K_eV": {"Sn": 0.0, "C": 0.0}, "in_equilibrium_with": ["the phases into which the crystal would decompose, in its place", "elemental C", "elemental Sn"]}, "unpaired_electrons": {"+2": 0, "+1": 1, "0": 0, "-1": 1, "-2": 0}, "capture_of_a_carrier": {"charge_before": 0, "captures": "electron", "zero_phonon_line_eV": 3.01, "relaxation_energy_eV": 1.45, "mean_phonon_energy_meV": 61, "huang_rhys_factor": 24.0, "classical_barrier_to_nonradiative_capture_eV": 0.41, "emission_peak_if_radiative_eV": 1.55, "emission_width_at_300_K_eV": 0.77}}, "bader_charges": {"method": "Bader's partition of r²SCAN's density in our DFT code, on VASP's structures and spins, in units of e. They are usually much smaller than formal charges.", "by_the_cell's_charge": {"+2": {"guest": 1.98, "atom_that_it_replaces": 1.94, "nearest_neighbours": [{"element": "N", "count": 3, "mean_charge": -1.54, "in_the_perfect_crystal": -1.81}]}, "0": {"guest": 1.76, "atom_that_it_replaces": 1.94, "nearest_neighbours": [{"element": "N", "count": 2, "mean_charge": -1.69, "in_the_perfect_crystal": -1.81}]}, "−1": {"guest": 1.36, "atom_that_it_replaces": 1.94, "nearest_neighbours": [{"element": "N", "count": 2, "mean_charge": -1.82, "in_the_perfect_crystal": -1.81}]}, "−2": {"guest": 1.11, "atom_that_it_replaces": 1.94, "nearest_neighbours": [{"element": "N", "count": 2, "mean_charge": -2.06, "in_the_perfect_crystal": -1.81}]}, "−4": {"guest": 1.61, "atom_that_it_replaces": 1.94, "nearest_neighbours": [{"element": "C", "count": 2, "mean_charge": 1.03, "in_the_perfect_crystal": 1.94}, {"element": "N", "count": 2, "mean_charge": -2.09, "in_the_perfect_crystal": -1.81}]}}}, "second_code": {"method": "Our DFT code repeated the stable states in r²SCAN as single points on VASP's structures and spins, with its own PAW files and its own energies of the elements. It then searched each for a lower electronic state, with the spin free and the atoms held. The structures, the band edges, any change in a larger supercell and any hydrogen-like estimate are taken from the first calculation, so those aren't checked. For a localised carrier only the closed shell at its structure was repeated, since its energy is taken from that.", "levels_above_valence_band": {"(+1/0)": {"VASP_eV": 0.91, "dft_eV": 0.9, "difference_as_percent_of_the_gap": -0.1}, "(0/−1)": {"VASP_eV": 2.77, "dft_eV": 2.75, "difference_as_percent_of_the_gap": -0.2}, "(−1/−2)": {"VASP_eV": 3.52, "dft_eV": 3.53, "difference_as_percent_of_the_gap": 0.1}}, "formation_energy_from_the_elements_in_mid_gap": {"VASP_eV": 4.19, "dft_eV": 4.19, "difference_as_percent": -0.1}, "search_by_charge": {"+2": "It found no state more than 0.05 eV lower.", "0": "It found no state more than 0.05 eV lower.", "−1": "It found no state more than 0.05 eV lower.", "−2": "It found no state more than 0.05 eV lower.", "−4": "It found no state more than 0.05 eV lower."}}, "g0w0": {"method": "Our DFT code ran G₀W₀ from r²SCAN, without spin–orbit coupling, on the host's own cell, with a k-mesh of 3×3×3, and on the defect's closed shells, with the supercell's 84 sites and one k-point. A closed shell's quasiparticle gives the level with the atoms held, and our own code corrects that for the cell's size, taking its charge as a point. VASP's energy of the relaxation that follows is added where an electron leaves, and subtracted where one arrives. A level that takes several electrons at once is the mean of its steps. These levels weren't converged in the cell's size or checked against measurements, and a d or f level can depend strongly on the functional from which G₀W₀ starts.", "host's_gap_eV": 7.07, "levels": {"(0/−1)": {"r²SCAN's_level_as_percent_of_HSE06's_gap": 48, "G₀W₀'s_level_above_its_valence_band_eV": 3.26, "as_percent_of_its_gap": 46, "steps": [{"from_charge": 0, "to_charge": -1, "G₀W₀'s_level_with_the_atoms_held_eV": 4.63, "r²SCAN's_relaxation_energy_eV": 1.45, "change_in_a_larger_supercell_eV": 0.09}]}, "(−1/−2)": {"r²SCAN's_level_as_percent_of_HSE06's_gap": 61, "G₀W₀'s_level_above_its_valence_band_eV": 4.09, "as_percent_of_its_gap": 58, "steps": [{"from_charge": -2, "to_charge": -1, "G₀W₀'s_level_with_the_atoms_held_eV": 3.42, "r²SCAN's_relaxation_energy_eV": 0.65, "change_in_a_larger_supercell_eV": 0.01}]}}}}, "HSE06": {"method": {"name": "HSE06 supercell at one k-point, with the atoms relaxed from where r²SCAN left them after a search in PBEsol, and also from where the other hybrid did, and corrected for its size, with r²SCAN's changes of energy in a larger supercell of 168 atoms", "program": "Our DFT code, after the semilocal runs in VASP 6.6.1, with our own scripts for the search, the relaxations and the size correction", "known_error": "As it's run here, against 18 measured levels of s and p elements on a site (13 in Si or Ge), this method was 0.08 eV off on average, or 9% of the gap (36% at worst), and mostly too high, where guessing mid-gap is 32% off. That passed our mark. The tests of the method as it's run here weren't blind: the calculation, and our rules for which values count, were refined after results on those cases had been seen, though nothing was fitted to them. It usually binds a localised hole less deeply than the study in r²SCAN does."}, "values": {"host_band_gap_eV": 5.78, "stable_charges": null, "transition_levels": [{"charges": "+2/0", "above_valence_band_eV": 0.74, "below_conduction_band_eV": 5.04}, {"charges": "0/-1", "above_valence_band_eV": 2.75, "below_conduction_band_eV": 3.03}, {"charges": "-1/-2", "above_valence_band_eV": 3.45, "below_conduction_band_eV": 2.34}, {"charges": "-2/-4", "above_valence_band_eV": null, "below_conduction_band_eV": null}]}}, "DD-RSH-CAM": {"method": {"name": "DD-RSH-CAM supercell at one k-point, with the atoms relaxed from where r²SCAN left them after a search in PBEsol, and also from where the other hybrid did, and corrected for its size, with r²SCAN's changes of energy in a larger supercell of 168 atoms", "program": "Our DFT code, after the semilocal runs in VASP 6.6.1, with our own scripts for the search, the relaxations and the size correction", "known_error": "As it's run here, against 16 measured levels of s and p elements on a site (13 in Si or Ge), this method was 0.10 eV off on average, or 10% of the gap (42% at worst), and mostly too high, where guessing mid-gap is 31% off. That passed our mark. It gave no value for 2 more. The tests of the method as it's run here weren't blind: the calculation, and our rules for which values count, were refined after results on those cases had been seen, though nothing was fitted to them. Localised holes have come out over 1 eV too deep, which for Li in MgO is over 150% of the measured depth."}, "values": {"host_band_gap_eV": 7.46, "stable_charges": null, "transition_levels": [{"charges": "+3/+2", "above_valence_band_eV": 0.77, "below_conduction_band_eV": 6.69}, {"charges": "+2/+1", "above_valence_band_eV": 1.51, "below_conduction_band_eV": 5.94}, {"charges": "+1/0", "above_valence_band_eV": 1.76, "below_conduction_band_eV": 5.7}, {"charges": "0/-1", "above_valence_band_eV": 3.55, "below_conduction_band_eV": 3.91}, {"charges": "-1/-2", "above_valence_band_eV": 4.64, "below_conduction_band_eV": 2.81}, {"charges": "-2/-4", "above_valence_band_eV": null, "below_conduction_band_eV": null}], "capture_of_a_carrier": {"charge_before": 0, "captures": "electron", "zero_phonon_line_eV": 3.91, "relaxation_energy_eV": 1.53, "mean_phonon_energy_meV": 64, "huang_rhys_factor": null, "classical_barrier_to_nonradiative_capture_eV": 0.93, "emission_peak_if_radiative_eV": 2.38, "emission_width_at_300_K_eV": 0.8}}}}, "formation_energy_from_the_elements_in_mid_gap": {"about": "The guest comes from its element at 0 K, and any atom that it replaces returns to its own, so no compound limits their chemical potentials. The Fermi level is in the middle of HSE06's gap, and each method has its own lowest charge there. The elements have r²SCAN's structures and magnetic orders in each method, but for weak moments and moves worth under 0.05 eV, and any change that r²SCAN found in a larger supercell is added in each. Unless it's noted otherwise, the r²SCAN and rev-vdW-DF2 values are VASP's, shifted by our DFT code's difference from it on single points in r²SCAN. The HSE06 value comes from the same code and supercells as its levels, with no dispersion forces. The rev-vdW-DF2 value comes from single points in VASP on r²SCAN's structures and spins, at each charge within 0.5 eV of the lowest in r²SCAN. HSE06's and rev-vdW-DF2's formation energies haven't been checked against measurements.", "r²SCAN": {"program": "VASP, shifted towards our DFT code", "charge": -1, "energy_eV": 4.19}, "HSE06": {"no_value": "It isn't settled in this method."}, "rev-vdW-DF2": {"program": "VASP, shifted towards our DFT code", "charge": -1, "energy_eV": 3.89}, "agreement": {"on_the_sign": "they agree", "spread_eV": 0.3, "spread_as_percent_of_the_mean_size": 7}}, "explaining_quantities": {"about": "These are for the first supercell, and the charges that came out stable, except those whose energy is only an estimate. Each functional relaxes from the last one's structure, and stops once it's predicted to gain under 8 meV more (16 in r²SCAN, after its first step), so distances may be a few hundredths of an Å off its own minimum, or still the last one's. One k-point can split bonds that should be equal, by as much as 6% for a soft centre in a narrow gap, and so a splitting of that size doesn't show a real distortion. A guest's move off its site may be false too. Orbitals are Kohn–Sham ones at the supercell's one k-point, which misses the band edges, and count from that functional's own valence-band top with no correction for the cell's charge, so they aren't transition levels. The nearest atoms needn't all be bonded.", "host_band_edges_on_r²SCAN's_structure_with_the_mean_potentials_aligned": {"r²SCAN": {"valence_band_top_eV": 0.0, "conduction_band_bottom_eV": 4.94}, "HSE06": {"valence_band_top_eV": -0.61, "conduction_band_bottom_eV": 5.17}}, "host_static_permittivity_in_r²SCAN_principal_values": [5.0, 5.1, 8.9], "r²SCAN": {"moments_and_shares": "within VASP's atomic spheres", "nearest_atoms_of_the_replaced_atom_Å": {"N": [1.21, 1.21]}, "by_charge": {"+2": {"nearest_atoms_Å": {"N": [1.94, 2.0, 2.37, 2.41]}, "guest_off_its_site_Å": 1.76, "largest_move_of_a_host_atom_Å": 1.24, "the_cell's_moment_μB": 0, "highest_filled_orbital": {"eV": 0.1, "percent_on_the_guest": 6}, "lowest_empty_orbital": {"eV": 1.78, "percent_on_the_guest": 42}}, "+1": {"nearest_atoms_Å": {"N": [1.93, 1.93]}, "guest_off_its_site_Å": 1.14, "largest_move_of_a_host_atom_Å": 0.79, "percent_of_the_trapped_carrier_on_the_guest": 5}, "0": {"nearest_atoms_Å": {"N": [1.86, 1.86]}, "guest_off_its_site_Å": 0.63, "largest_move_of_a_host_atom_Å": 0.78, "the_cell's_moment_μB": 0, "highest_filled_orbital": {"eV": 0.1, "percent_on_the_guest": 6}, "lowest_empty_orbital": {"eV": 2.62, "percent_on_the_guest": 44}}, "-1": {"nearest_atoms_Å": {"N": [1.93, 1.93]}, "guest_off_its_site_Å": 0.89, "largest_move_of_a_host_atom_Å": 0.5, "the_cell's_moment_μB": 1, "moment_on_the_guest_μB": 0.23, "highest_filled_orbital": {"eV": 1.54, "percent_on_the_guest": 39}, "lowest_empty_orbital": {"eV": 2.71, "percent_on_the_guest": 43}}, "-2": {"nearest_atoms_Å": {"N": [1.98, 2.11]}, "guest_off_its_site_Å": 1.39, "largest_move_of_a_host_atom_Å": 1.35, "the_cell's_moment_μB": 0, "highest_filled_orbital": {"eV": 2.1, "percent_on_the_guest": 37}, "lowest_empty_orbital": {"eV": 4.64, "percent_on_the_guest": 56}}, "-4": {"is_settled": false, "nearest_atoms_Å": {"N": [1.99, 2.03], "C": [2.29, 2.3]}, "guest_off_its_site_Å": 1.47, "largest_move_of_a_host_atom_Å": 1.14, "the_cell's_moment_μB": 0, "highest_filled_orbital": {"eV": 2.58, "percent_on_the_guest": 16}, "lowest_empty_orbital": {"eV": 5.06, "percent_on_the_guest": 1}}}}, "HSE06": {"moments_and_shares": "Hirshfeld's and Voronoi's, in our DFT code", "nearest_atoms_of_the_replaced_atom_Å": {"N": [1.2, 1.2]}, "by_charge": {"+2": {"is_settled": false, "nearest_atoms_Å": {"N": [1.91, 1.99, 2.34, 2.39]}, "guest_off_its_site_Å": 1.73, "largest_move_of_a_host_atom_Å": 1.28, "the_cell's_moment_μB": 0, "highest_filled_orbital": {"eV": 0.03, "percent_on_the_guest": 3}, "lowest_empty_orbital": {"eV": 2.86, "percent_on_the_guest": 34}}, "0": {"is_settled": false, "nearest_atoms_Å": {"N": [1.85, 1.85]}, "guest_off_its_site_Å": 0.59, "largest_move_of_a_host_atom_Å": 0.79, "the_cell's_moment_μB": 0, "highest_filled_orbital": {"eV": 0.03, "percent_on_the_guest": 3}, "lowest_empty_orbital": {"eV": 3.6, "percent_on_the_guest": 36}}, "-1": {"is_settled": false, "nearest_atoms_Å": {"N": [1.92, 1.92]}, "guest_off_its_site_Å": 0.86, "largest_move_of_a_host_atom_Å": 0.5, "the_cell's_moment_μB": 1, "moment_on_the_guest_μB": 0.38, "highest_filled_orbital": {"eV": 1.74, "percent_on_the_guest": 35}, "lowest_empty_orbital": {"eV": 3.59, "percent_on_the_guest": 35}}, "-2": {"is_settled": false, "nearest_atoms_Å": {"N": [1.97, 2.1]}, "guest_off_its_site_Å": 1.4, "largest_move_of_a_host_atom_Å": 1.35, "the_cell's_moment_μB": 0, "highest_filled_orbital": {"eV": 2.32, "percent_on_the_guest": 33}, "lowest_empty_orbital": {"eV": 5.56, "percent_on_the_guest": 38}}, "-4": {"is_settled": false, "nearest_atoms_Å": {"N": [1.98, 2.02], "C": [2.26, 2.27]}, "guest_off_its_site_Å": 1.47, "largest_move_of_a_host_atom_Å": 1.13, "the_cell's_moment_μB": 0, "highest_filled_orbital": {"eV": 2.62, "percent_on_the_guest": 9}, "lowest_empty_orbital": {"eV": 5.93, "percent_on_the_guest": 0}}}}, "DD-RSH-CAM": {"moments_and_shares": "Hirshfeld's and Voronoi's, in our DFT code", "nearest_atoms_of_the_replaced_atom_Å": {"N": [1.19, 1.19]}, "by_charge": {"+3": {"is_settled": false, "nearest_atoms_Å": {"N": [1.98, 2.03, 2.16, 2.19]}, "guest_off_its_site_Å": 2.02, "largest_move_of_a_host_atom_Å": 1.33, "the_cell's_moment_μB": 1, "moment_on_the_guest_μB": 0.04, "highest_filled_orbital": {"eV": -0.04, "percent_on_the_guest": 0}, "lowest_empty_orbital": {"eV": 4.0, "percent_on_the_guest": 15}}, "+2": {"is_settled": false, "nearest_atoms_Å": {"N": [1.9, 1.99, 2.31]}, "guest_off_its_site_Å": 1.7, "largest_move_of_a_host_atom_Å": 1.32, "the_cell's_moment_μB": 0, "highest_filled_orbital": {"eV": 0.02, "percent_on_the_guest": 4}, "lowest_empty_orbital": {"eV": 4.59, "percent_on_the_guest": 35}}, "+1": {"is_settled": false, "nearest_atoms_Å": {"N": [1.98, 1.98]}, "guest_off_its_site_Å": 1.33, "largest_move_of_a_host_atom_Å": 0.53, "the_cell's_moment_μB": 1, "moment_on_the_guest_μB": -0.38, "highest_filled_orbital": {"eV": 0.28, "percent_on_the_guest": 31}, "lowest_empty_orbital": {"eV": 3.41, "percent_on_the_guest": 46}}, "0": {"is_settled": false, "nearest_atoms_Å": {"N": [1.83, 1.83]}, "guest_off_its_site_Å": 0.45, "largest_move_of_a_host_atom_Å": 0.77, "the_cell's_moment_μB": 0, "highest_filled_orbital": {"eV": -0.01, "percent_on_the_guest": 3}, "lowest_empty_orbital": {"eV": 5.02, "percent_on_the_guest": 38}}, "-1": {"is_settled": false, "nearest_atoms_Å": {"N": [1.91, 1.91]}, "guest_off_its_site_Å": 0.81, "largest_move_of_a_host_atom_Å": 0.49, "the_cell's_moment_μB": 1, "moment_on_the_guest_μB": 0.37, "highest_filled_orbital": {"eV": 1.86, "percent_on_the_guest": 39}, "lowest_empty_orbital": {"eV": 5.19, "percent_on_the_guest": 36}}, "-2": {"is_settled": false, "nearest_atoms_Å": {"N": [1.96, 2.08]}, "guest_off_its_site_Å": 1.42, "largest_move_of_a_host_atom_Å": 1.29, "the_cell's_moment_μB": 0, "highest_filled_orbital": {"eV": 2.65, "percent_on_the_guest": 36}, "lowest_empty_orbital": {"eV": 7.13, "percent_on_the_guest": 40}}, "-4": {"is_settled": false, "nearest_atoms_Å": {"N": [1.96, 2.02], "C": [2.24, 2.27]}, "guest_off_its_site_Å": 1.42, "largest_move_of_a_host_atom_Å": 1.09, "the_cell's_moment_μB": 0, "highest_filled_orbital": {"eV": 2.78, "percent_on_the_guest": 9}, "lowest_empty_orbital": {"eV": 7.58, "percent_on_the_guest": 1}}}}}, "structure": {"host": {"relaxed_in": "r²SCAN", "relaxed_by": "our DFT code", "cell": {"a": 5.467, "b": 13.926, "c": 4.85}, "sites": [["Si", "8b", 0.097, 0.2023, 0], ["C", "4a", 0, 0, 0.0491], ["N", "8b", 0.0282, 0.0856, 0.0553], ["N", "8b", 0.1257, 0.228, 0.6543]], "starting_structure": "a calculated one from the Materials Project"}, "defect_in_r²SCAN": {"supercell_vectors_Å": [[10.935, 0.0, 0.0], [5.467, -6.963, -7.274], [5.467, 6.963, -7.274]], "the_16_nearest_atoms_from_the_guest_by_charge_Å": {"+2": [["N", -1.14, 1.57, 0.06], ["N", -1.2, -1.52, 0.52], ["N", 1.16, -0.4, 2.02], ["N", 1.09, -0.49, -2.09], ["C", 1.15, 0.77, 2.45], ["C", 1.13, 0.7, -2.5], ["N", 1.76, -2.45, 0.48], ["N", -0.88, -3.06, 0.55], ["Si", -2.34, -2.44, -0.31], ["Si", -1.02, 3.25, -0.22], ["Si", 1.63, -2.11, 2.18], ["N", 1.09, 1.87, -2.69], ["N", 1.05, 1.94, 2.67], ["Si", 0.66, -3.52, -0.28], ["N", 0.4, -3.12, -1.92], ["N", 3.71, -0.5, 0.06]], "+1": [["N", -0.52, 1.58, 0.98], ["N", 0.48, -1.54, 1.06], ["N", -2.0, -1.02, -1.13], ["N", 2.01, 1.05, -1.13], ["C", -2.61, 0.06, -1.28], ["C", 2.62, -0.03, -1.28], ["Si", -0.43, -3.0, 0.91], ["Si", 0.43, 3.01, 0.9], ["N", -0.69, -3.34, -0.77], ["N", 3.06, -1.13, -1.32], ["N", -3.06, 1.16, -1.33], ["N", 0.69, 3.37, -0.77], ["C", 0.0, 0.01, -3.75], ["Si", -2.12, -2.77, -1.51], ["Si", 2.12, 2.8, -1.51], ["N", 0.06, 1.22, -3.69]], "0": [["N", 0.47, -1.66, 0.7], ["N", -0.47, 1.68, 0.67], ["N", -2.13, -1.11, -1.61], ["N", 2.17, 1.14, -1.63], ["Si", -0.41, -3.05, 0.41], ["Si", 0.43, 3.06, 0.4], ["C", -2.62, 0.01, -1.77], ["C", 2.65, 0.01, -1.77], ["N", -3.0, 1.14, -1.82], ["N", -0.7, -3.4, -1.27], ["N", 3.02, -1.12, -1.82], ["N", 0.71, 3.41, -1.28], ["N", -1.99, -3.2, 1.14], ["N", 2.01, 3.21, 1.14], ["Si", -2.13, -2.81, -2.01], ["Si", 2.15, 2.84, -2.01]], "-1": [["N", 0.11, -1.53, 1.17], ["N", -0.13, 1.54, 1.16], ["Si", -0.48, -2.98, 0.7], ["Si", 0.47, 2.99, 0.69], ["C", 2.79, 0.07, -1.56], ["C", -2.8, -0.06, -1.56], ["N", 2.57, 1.25, -1.48], ["N", -2.58, -1.25, -1.48], ["N", -0.72, -3.31, -1.01], ["N", 2.97, -1.13, -1.56], ["N", 0.71, 3.32, -1.01], ["N", -2.98, 1.13, -1.55], ["C", -0.01, 0.0, -3.93], ["Si", 2.2, 2.89, -1.76], ["Si", -2.21, -2.89, -1.76], ["N", 0.14, 1.2, -3.9]], "-2": [["N", -0.35, -1.0, -1.68], ["N", 1.05, 1.71, -0.67], ["C", 2.75, 0.08, 1.27], ["Si", -0.71, -2.59, -1.69], ["N", 2.54, 1.25, 1.44], ["C", -2.99, -0.01, 1.07], ["N", -2.92, -1.22, 1.13], ["Si", 1.91, 2.74, 0.58], ["N", 2.99, -1.11, 1.16], ["C", -0.08, 0.02, 3.44], ["N", -3.05, 1.19, 1.08], ["Si", 0.59, 3.08, -1.52], ["N", -0.87, -3.13, 1.54], ["N", -0.08, -1.19, 3.46], ["N", 0.5, 3.27, 1.58], ["N", -0.08, 1.23, 3.53]], "-4, not settled": [["N", 1.74, 0.97, -0.09], ["N", 0.55, -1.87, 0.56], ["C", -1.08, -0.16, -2.01], ["C", -1.19, -0.1, 1.96], ["N", -1.27, -1.31, 2.44], ["N", -1.28, -1.36, -2.49], ["N", -1.57, 0.93, -2.55], ["N", -1.65, 0.99, 2.54], ["Si", 2.01, 2.54, -0.37], ["Si", -0.54, -2.74, 1.8], ["Si", 0.78, -3.26, -0.3], ["N", -1.94, 2.94, 0.39], ["N", 0.81, 3.66, 0.36], ["Si", -1.82, 2.57, 2.1], ["N", 0.76, -3.34, -2.02], ["Si", -0.71, 3.91, -0.36]]}}}, "notes": {"on all the methods": ["Charges from +4 to −4 were calculated, in a supercell of 84 atoms whose images lie 10.9 Å apart. There, at one mean-value k-point, away from Γ, VASP relaxed 155 defect structures with PBEsol, and then, with r²SCAN, the best at each charge that the defect held. A relaxation stops, often at its first step in the second functional, once it is predicted to gain under 4 meV more in the first or 8 meV in the second (16 after its first step), and that gain is counted. One that runs out of steps may have up to 50 meV left. The size correction (after Kumagai and Oba) uses a static permittivity of 5.0 to 8.9 by axis. Of the structures in PBEsol, 96 began from random distortions, at charges of +3, +2, +1, 0, −1, −2, −3 and −4, and eleven of these came to no usable end. Where PBEsol left other forms near the best there, the lowest few were relaxed in r²SCAN too. Last, twelve in PBEsol began from the best structure of a nearby charge. That stage, with its finds carried to nearby charges, lowered the first supercell's own state by 0.09 eV at +1, 0.09 eV at −2 and 0.09 eV at −3. Since the first supercell's size can decide between close structures, one more of them, at a charge of −1, was relaxed in r²SCAN in a larger one too. No clearly lower state came of that.", "An electron that might trap itself beside it wasn't sought.", "This Sn has no valence electron left to give once the defect's charge is 0, so at +2 the further holes are on the host's atoms.", "Only the nearest neighbours are listed, so longer bonds may be left out.", "Every value leaves out spin–orbit coupling, which in r²SCAN hardly changes the host's gap.", "The host was relaxed with its symmetry kept. On a coarser k-mesh that both codes took, VASP's gap with the supercell's PAW files differs from our DFT code's in HSE06 by +0.001 eV (+0.0%), and in DD-RSH-CAM by +0.026 eV (+0.4%).", "DD-RSH-CAM's share of exact exchange comes from the electronic permittivity in r²SCAN, and wasn't made self-consistent. Fitted to the screening in the random-phase approximation on r²SCAN's bands, its inverse range is 1.31 Å⁻¹.", "The search can still miss a lower structure. In 91 settled defects of a random sample, twelve further random starting structures at each charge that they held lowered the least energy at some Fermi level by over 0.1 eV in 11, in r²SCAN's first supercell. The median of those falls was 0.4 eV (17% of the gap), and the largest 1.9 eV. Counting unstable charges too, 27 of 424 states fell by over 0.1 eV. This record's values include no such further random structures.", "At a charge of +1, −2 and −3, the stage with random starts replaced the search's earlier state, for a gain of under 0.5 eV. That earlier state didn't go on to any larger supercell or hybrid, where it could be the lower. ", "To scale any error here, 0.1 eV is 1.7% of this crystal's gap in HSE06. The tests and other runs of ours that the methods' notes cite mostly used earlier builds of the programs."], "on r²SCAN": ["Aligned by the mean electrostatic potential, HSE06's valence-band top lies 0.61 eV below r²SCAN's, and its conduction-band bottom 0.23 eV above r²SCAN's, whose gap is 4.94 eV with the supercell's settings. Unless it is said below, a deep level stays put while those edges move, so its depth changes by that edge's shift.", "With r²SCAN, VASP also relaxed the states that are stable or nearly so in a larger supercell, of 168 atoms whose images lie 13.9 Å apart, and corrected them likewise. That changed their energies by −0.03 eV at +3, −0.08 eV at +2, −0.11 eV at +1, −0.14 eV at +1 with the hole trapped, −0.09 eV at 0, 0.00 eV at −1, +0.01 eV at −2, +0.05 eV at −3 and −0.04 eV at −4. The results include those changes, while the structures and the relaxation that follows a capture are the first cell's. Any other charge takes the change of the nearest one that was repeated without a trapped carrier. Counting from the valence-band top, the first cell alone gave (+2/+1) unsettled at 0.56 eV; (+1/0) at 0.86 eV; (0/−1) at 2.68 eV; (−1/−2) at 3.51 eV; (−2/−4) at 5.45 eV. Not all of that is settled.", "The level (+2/+1) isn't settled, since if the localised hole comes out too deep, it comes out too near the valence band. The crossing (+2/0) doesn't depend on that, and lies 0.71 eV above the valence-band top. At the level (+1/0) the hole is localised on a pair of N that were 3.46 Å apart. Its energy is taken from the orbital that it empties, in the distorted cell with that orbital filled, since r²SCAN would spread it out, and moves with the valence-band top from r²SCAN to HSE06.", "At a charge of 0, it has 2 N at 1.86 Å, where C had 2 N at 1.20 Å, and lies 0.6 Å off the site, and 2 N atoms have moved 0.8 Å away from the defect's site. At a charge of −1, with one unpaired electron and 92% of the atoms' spin on one Sn and two N, it has 2 N at 1.93 Å, where C had 2 N at 1.20 Å, and lies 0.9 Å off the site. At a charge of +2, it has 3 N at 1.94 to 2.37 Å, where C had 2 N at 1.20 Å, and lies 1.8 Å off the site, and one N atom has moved 1.2 Å away from the defect's site, and two N have formed a bond of 1.57 Å. At a charge of −2, it has 2 N at 1.98 to 2.11 Å, where C had 2 N at 1.20 Å, and lies 1.4 Å off the site, and one N atom has moved 1.3 Å away from the defect's site. At a charge of −4, it has 2 N at 1.99 to 2.03 Å and 2 C at 2.29 Å, where C had 2 N at 1.20 Å, and lies 1.5 Å off the site, and one N atom has moved 1.1 Å away from the defect's site. At a charge of +1 the defect has the localised hole. It is shared by two N, which close from 3.46 to 3.28 Å and hold 40% and 37% of its orbital.", "By these energies the crystal can't form from N₂ at 1000 K and 1 bar (−1.03 eV for N), so, of the growths that its competing phases allow, the one that needs the least of that gas is taken, whether or not it is the best. These energies put the crystal 82 meV per atom above its competing phases of other formulas, so it is taken as level with them, which narrows the chemical potentials' range or fixes them.", "At a charge of 0 the defect can capture an electron from the conduction-band bottom, which frees 3.01 eV. The atoms then move, by 5.3 amu^½ Å in mass-weighted distance, and give 1.45 eV to phonons, so the emission peaks at 1.55 eV. Of that relaxation, 0.23 eV is the correction for the cell's size, mostly for the ions' polarisation beyond it. The motion and its forces are only those within the cell. By the forces that set off that motion, the phonons' mean energy is 61 meV, and so the Huang–Rhys factor is 24. That makes the band 0.70 eV wide at half its height in the cold, and 0.77 eV at 300 K. The two states' parabolas cross 0.41 eV up, which is the classical barrier to capture without light. Any error in HSE06's gap passes into these energies. Stiff modes rule the phonons' mean energy, so the Huang–Rhys factor is a lower bound. The electron is taken from its band's edge, though by this method it first traps itself in this crystal, by 1.38 eV, which would lower the zero-phonon line by as much. In our tests of an earlier version of this method in GaN, emission peaks were 0.15 to 0.9 eV too low, or 4 to 26% of its gap.", "At a charge of −4, but for the move of the conduction-band bottom to HSE06's, electrons are bound hardly more deeply than in the perfect crystal, if at all, and may lie on the host. So that charge isn't counted. By this method a hole also traps itself in the perfect crystal, by 0.30 eV, so no more than the rest of its depth binds it to the defect. Whether a charge more negative than −2 is stable isn't known, since that turns on an energy that this method can't give.", "These numbers aren't settled, and are only for information. With the Fermi level at the valence-band top, the formation energy came out at 16.32 eV at a charge of −3 and 21.44 eV at −4. Counted from the valence-band top, the runs put the level (+2/+1) at 0.51 eV and the level (−2/−4) at 5.42 eV.", "With the Fermi level less than 0.47 eV below the conduction-band bottom its energy is below zero, so it would form until it had pushed the Fermi level back. No growth is in equilibrium with so unstable a crystal. ", "The supercell's shape and volume were held, and the strain around this Sn reaches its images, so the formation energies may be too high or too low.", "The size correction reaches 3.0 eV in the first supercell, so the energy at a charge of +3 is less sure. The charge +1 is stable by only 0.20 eV, which is within this method's error, so it may not be stable at all. HSE06 often makes so wide a gap too narrow, by a few tenths of an eV or, in the widest, by over 2 eV, so levels may lie further from one edge or both than is given, and one just inside the true gap may be missed. The edges' error also passes into the formation energies of charged states, and of those with a shallow or localised carrier.", "The chemical potentials rest on energies at 0 K in r²SCAN, by our DFT code, of the elements, the host and any competing phases, each relaxed within its symmetry and searched for lower magnetic states in small cells. Those phases were picked from lists of known and predicted crystals by earlier calculations and learned potentials' estimates, so one may have been missed. Unmeasured cells that seem to be only the host with a little of the guest weren't counted."], "on HSE06": ["Our DFT code then relaxed the perfect cell and 14 of the defect's structures in HSE06, on the same lattice. The perfect cell's atoms moved by up to 0.01 Å, which gained 0.07 eV, and the defect's structures were given the same moves beforehand. The valence-band top and the gap of 5.78 eV are HSE06's by our DFT code for the crystal's own cell, whose atoms were relaxed likewise, but on a k-mesh and with its symmetry kept. That widened the gap by 0.01 eV.", "The study in r²SCAN has these doubts. At a charge of −4, but for the move of the conduction-band bottom to HSE06's, electrons are bound hardly more deeply than in the perfect crystal, if at all, and may lie on the host. So that charge isn't counted. By this method a hole also traps itself in the perfect crystal, by 0.30 eV, so no more than the rest of its depth binds it to the defect. Whether a charge more negative than −2 is stable isn't known, since that turns on an energy that this method can't give. The hybrid started only from its structures and what those became in the other hybrid, so a level beside a charge of −4 isn't settled here either.", "At each structure's end our DFT code searched for a lower electronic state, with the net spin free. The atoms were held in that search, so it can miss a state that is lower only once they have moved. For the states that count it found none more than 0.03 eV lower.", "At a charge of +1 the defect was also relaxed from the structure and spin that it has in DD-RSH-CAM, which gave no clearly lower state that it holds tightly. At a charge of 0 the defect was also relaxed from the structure and spin that it has in DD-RSH-CAM, which gave no clearly lower state that it holds tightly. At a charge of −3 the defect was also relaxed from the structure and spin that it has in DD-RSH-CAM, which gave the state that counts, whose gain on relaxing is from there. At a charge of −4 the defect was also relaxed from the structure and spin that it has in DD-RSH-CAM, which gave no clearly lower state that it holds tightly.", "With r²SCAN, VASP also relaxed the states that are stable or nearly so in a larger supercell, of 168 atoms whose images lie 13.9 Å apart, and corrected them likewise. That changed their energies by −0.03 eV at +3, −0.08 eV at +2, −0.14 eV at +1, −0.09 eV at 0, 0.00 eV at −1, +0.01 eV at −2, +0.05 eV at −3 and −0.04 eV at −4. HSE06 wasn't run in that cell, and its energies at those charges are given the same changes. Any other charge takes the change of the nearest one that was repeated without a trapped carrier. Where its own hole is spread and not trapped, that state takes the change of the one without it.", "As the Fermi level rises through the gap, the defect's charge seems to go from +2 to 0, then −1, then −2, then −4. (+2/0) lies 0.74 eV above the valence-band top and 5.04 eV below the conduction-band bottom. It takes more than one electron at once (negative U), and there the charge −3 lies 0.36 eV higher.", "Counting from the valence-band top, the study from r²SCAN's energies, in HSE06's gap of 5.77 eV on r²SCAN's structure, has (+2/+1) unsettled at 0.51 eV; (+1/0) at 0.91 eV; (0/−1) at 2.77 eV; (−1/−2) at 3.52 eV; (−2/−4) at 5.42 eV. That study's energy at a charge of +1 isn't plain r²SCAN's, whose self-interaction tends to spread a carrier. The trapped hole's energy is taken from its orbital, as calculated in the same structure without that carrier. Not all of that study's levels are settled.", "At a charge of 0, it has 2 N at 1.85 Å, where C had 2 N at 1.20 Å, and lies 0.6 Å off the site, and 2 N atoms have moved 0.8 Å away from the defect's site. At a charge of −1, with one unpaired electron and 82% of the atoms' spin on one Sn and two N, it has 2 N at 1.92 Å, where C had 2 N at 1.20 Å, and lies 0.9 Å off the site. At a charge of +2, it has 2 N at 1.91 to 1.99 Å, where C had 2 N at 1.20 Å, and lies 1.7 Å off the site, and one N atom has moved 1.3 Å away from the defect's site, and two N have formed a bond of 1.54 Å. At a charge of −2, it has 2 N at 1.97 to 2.10 Å, where C had 2 N at 1.20 Å, and lies 1.4 Å off the site, and one N atom has moved 1.3 Å away from the defect's site. At a charge of −4, it has 2 N at 1.98 to 2.02 Å and 2 C at 2.27 Å, where C had 2 N at 1.20 Å, and lies 1.5 Å off the site, and one N atom has moved 1.1 Å away from the defect's site.", "The defect's own relaxation in HSE06 gained 1.18 eV at +4, 0.05 eV at +3, 0.06 eV at +2, 0.07 eV at +1, 0.02 eV at 0, 0.02 eV at −1, 0.03 eV at −2, 0.07 eV at −3 and 0.04 eV at −4. With self-interaction taken out, the study in r²SCAN traps a hole 0.91 eV from the valence-band top, at a charge of +1. Methods can differ by half an eV or more on such a carrier, even on one structure.", "Of that relaxation, 0.23 eV is the correction for the cell's size, mostly for the ions' polarisation beyond it. The motion and its forces are only those within the cell. By the forces that set off that motion, the phonons' mean energy is 61 meV, and so the Huang–Rhys factor is 25. That makes the band 0.72 eV wide at half its height in the cold, and 0.79 eV at 300 K. The two states' parabolas cross 0.37 eV up, which is the classical barrier to capture without light. Any error in HSE06's gap passes into these energies. Stiff modes rule the phonons' mean energy, so the Huang–Rhys factor is a lower bound. This hybrid's light, as it's calculated here, wasn't checked against measurement.", "In the study in r²SCAN, but for the move of the valence-band top to HSE06's, the last hole at a charge of +2 is bound hardly more deeply, if at all, than one that traps itself in the perfect crystal, which gains 0.30 eV with its self-interaction avoided. So it may belong or pass to the host, and that charge may not be stable. HSE06 often makes so wide a gap too narrow, by a few tenths of an eV or, in the widest, by over 2 eV, so levels may lie further from one edge or both than is given, and one just inside the true gap may be missed."], "on DD-RSH-CAM": ["Our DFT code then relaxed the perfect cell and 14 of the defect's structures in DD-RSH-CAM, on the same lattice. The perfect cell's atoms moved by up to 0.05 Å, which gained 0.36 eV, and the defect's structures were given the same moves beforehand. The valence-band top and the gap of 7.46 eV are DD-RSH-CAM's by our DFT code for the crystal's own cell, whose atoms were relaxed likewise, but on a k-mesh and with its symmetry kept. That widened the gap by 0.04 eV. DD-RSH-CAM's share of exact exchange falls from 100% at short range to 30% at long range, which is the inverse of the crystal's electronic permittivity, and is half way between at 0.4 Å.", "The study in r²SCAN has these doubts. At a charge of −4, but for the move of the conduction-band bottom to HSE06's, electrons are bound hardly more deeply than in the perfect crystal, if at all, and may lie on the host. So that charge isn't counted. By this method a hole also traps itself in the perfect crystal, by 0.30 eV, so no more than the rest of its depth binds it to the defect. Whether a charge more negative than −2 is stable isn't known, since that turns on an energy that this method can't give. The hybrid started only from its structures and what those became in the other hybrid, so a level beside a charge of −4 isn't settled here either.", "At each structure's end our DFT code searched for a lower electronic state, with the net spin free. The atoms were held in that search, so it can miss a state that is lower only once they have moved. For the states that count it found none more than 0.03 eV lower.", "At a charge of +1 the defect was also relaxed from the structure and spin that it has in HSE06, which gave no clearly lower state that it holds tightly. At a charge of 0 the defect was also relaxed from the structure and spin that it has in HSE06, which gave no clearly lower state that it holds tightly. At a charge of −3 the defect was also relaxed from the structure and spin that it has in HSE06, which gave no clearly lower state that it holds tightly. At a charge of −4 the defect was also relaxed from the structure and spin that it has in HSE06, which gave the state that counts, whose gain on relaxing is from there.", "With r²SCAN, VASP also relaxed the states that are stable or nearly so in a larger supercell, of 168 atoms whose images lie 13.9 Å apart, and corrected them likewise. That changed their energies by −0.03 eV at +3, −0.08 eV at +2, −0.14 eV at +1, −0.09 eV at 0, 0.00 eV at −1, +0.01 eV at −2, +0.05 eV at −3 and −0.04 eV at −4. DD-RSH-CAM wasn't run in that cell, and its energies at those charges are given the same changes. Any other charge takes the change of the nearest one that was repeated without a trapped carrier. Where its own hole is spread and not trapped, that state takes the change of the one without it.", "It takes more than one electron at once (negative U), and there the charge −3 lies 0.37 eV higher.", "Counting from the valence-band top, the study from r²SCAN's energies, in HSE06's gap of 5.8 eV, has (+2/+1) unsettled at 0.51 eV; (+1/0) at 0.91 eV; (0/−1) at 2.77 eV; (−1/−2) at 3.52 eV; (−2/−4) at 5.42 eV. That puts (+1/0) 4.86 eV, (0/−1) 3.01 eV, (−1/−2) 2.25 eV and (−2/−4) 0.35 eV below HSE06's conduction-band bottom. That study's energy at a charge of +1 isn't plain r²SCAN's, whose self-interaction tends to spread a carrier. The trapped hole's energy is taken from its orbital, as calculated in the same structure without that carrier. Not all of that study's levels are settled.", "At a charge of 0, it has 2 N at 1.83 Å, where C had 2 N at 1.19 Å, and lies 0.4 Å off the site, and 2 N atoms have moved 0.8 Å away from the defect's site. At a charge of +1, with one unpaired electron and 78% of the atoms' spin on two N and one Sn, it has 2 N at 1.98 Å, where C had 2 N at 1.19 Å, and lies 1.3 Å off the site. At a charge of −1, with one unpaired electron and 83% of the atoms' spin on one Sn and two N, it has 2 N at 1.91 Å, where C had 2 N at 1.19 Å, and lies 0.8 Å off the site. At a charge of −2, it has 2 N at 1.96 to 2.08 Å, where C had 2 N at 1.19 Å, and lies 1.4 Å off the site, and one N atom has moved 1.3 Å away from the defect's site.", "At a charge of +4 it can rearrange, but the best such structure that was found misses being stable by 0.59 eV where it comes nearest: it has 5 N at 2.09 to 2.35 Å, where C had 2 N at 1.19 Å, and lies 2.4 Å off the site, and 2 N atoms have moved 1.3 to 1.4 Å away from the defect's site, and two N have formed a bond of 1.57 Å.", "The defect's own relaxation in DD-RSH-CAM gained 1.93 eV at +4, 0.24 eV at +3, 0.24 eV at +2, 0.55 eV at +1, 0.21 eV at 0, 0.11 eV at −1, 0.24 eV at −2, 0.24 eV at −3 and 0.15 eV at −4. With self-interaction taken out, the study in r²SCAN traps a hole 0.91 eV from the valence-band top, at a charge of +1. Methods can differ by half an eV or more on such a carrier, even on one structure.", "At a charge of 0 the defect can capture an electron from the conduction-band bottom, which frees 3.91 eV. The atoms then move, by 5.4 amu^½ Å in mass-weighted distance, and give 1.53 eV to phonons, so the emission peaks at 2.38 eV. Of that relaxation, 0.24 eV is the correction for the cell's size, mostly for the ions' polarisation beyond it. The motion and its forces are only those within the cell. By the forces that set off that motion, the phonons' mean energy is 64 meV. That makes the band 0.74 eV wide at half its height in the cold, and 0.80 eV at 300 K. The two states' parabolas cross 0.93 eV up, which is the classical barrier to capture without light. Any error in DD-RSH-CAM's gap passes into these energies. Stiff modes rule the phonons' mean energy, and far softer ones the atoms' motion, so that Huang–Rhys factor can't be trusted. This hybrid's light, as it's calculated here, wasn't checked against measurement.", "In the study in r²SCAN, but for the move of the valence-band top to HSE06's, the last hole at a charge of +3 and +2 is bound hardly more deeply, if at all, than one that traps itself in the perfect crystal, which gains 0.30 eV with its self-interaction avoided. So it may belong or pass to the host, and those charges may not be stable.", "The search can miss holes that are trapped on separate anions, and the hybrid was given a further start for them only where its notes say so, on one choice of atoms. So a state with several holes may lie lower than any here, by some tenths of an eV or more, which would move or add levels on the valence band's side."]}, "run_times": ["HSE06 single point, with a search for lower states, in our DFT code, 2 runs (84 atoms): 262 to 329 s each on 8 vCPUs (AMD EPYC).", "HSE06 relaxation, with a search for lower states, in our DFT code, 16 runs (84 atoms): 236 to 4,544 s each on 8 vCPUs (AMD EPYC, Intel Xeon).", "HSE06 band edges of the host in our DFT code (14 atoms): 15 s on 16 vCPUs (AMD EPYC).", "HSE06 relaxation of the host's own cell in our DFT code (14 atoms): 46 s on 8 vCPUs (Intel Xeon).", "HSE06 band edges of the host in our DFT code (14 atoms): 40 s on 8 vCPUs (AMD EPYC).", "DD-RSH-CAM single point, with a search for lower states, in our DFT code, 2 runs (84 atoms): 283 to 487 s each on 8 vCPUs (AMD EPYC).", "DD-RSH-CAM relaxation, with a search for lower states, in our DFT code, 16 runs (84 atoms): 471 to 6,733 s each on 8 vCPUs (AMD EPYC, Intel Xeon).", "DD-RSH-CAM band edges of the host in our DFT code (14 atoms): 22 s on 16 vCPUs (AMD EPYC).", "DD-RSH-CAM relaxation of the host's own cell in our DFT code (14 atoms): 86 s on 8 vCPUs (AMD EPYC).", "DD-RSH-CAM band edges of the host in our DFT code (14 atoms): 120 s on 8 vCPUs (Intel Xeon).", "HSE06 single point of a reference in our DFT code, 2 runs (2 to 4 atoms): 26 s each on 8 vCPUs (AMD EPYC).", "r²SCAN single point, with a search for lower states, in our DFT code, 7 runs (84 atoms): 35 to 180 s each on 8 vCPUs (AMD EPYC, Intel Xeon).", "r²SCAN single point of a reference in our DFT code, 2 runs (2 to 4 atoms): 4 to 5 s each on 8 vCPUs (AMD EPYC).", "G₀W₀ of the host in our DFT code (14 atoms): 20 s on 16 vCPUs (Intel Xeon).", "G₀W₀ of a doped supercell in our DFT code, 3 runs (84 atoms): 96 to 193 s each on 16 vCPUs (Intel Xeon)."]}